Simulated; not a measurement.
{"subject": "Diffusion of one Rh adatom on Mg(0001)", "series": ["Adatoms on Mg(0001), in which the adatom changes", "Rh adatoms on metals' close-packed faces, in which the substrate's metal changes"], "substrate": "The cell has Mg₆₄ and one adatom, in 12.71 × 12.71 Å at 60°, and is 23.2 Å high. It was cut from the hcp crystal (a = 3.177 Å in r²SCAN+rVV10, and r²SCAN+rVV10's c/a of 1.618), with close-packed rows along x, and its lowest 32 atoms are held. The clean slab was relaxed in each semilocal method, also from one random shake, which found nothing lower by over 0.02 eV. No other reconstruction was tried, whatever the real face does.", "method": {"r²SCAN+rVV10": "Plane-wave PAW in the DFT code, with a cutoff of 450 eV (the middle of a smooth one), 3 × 3 k-points centred on Γ, Gaussian smearing of 0.15 eV extrapolated to zero, and a dipole correction. Sites and saddles were run without spin, unless a test of each found a lower magnetic state. Each site and saddle is converged to 0.03 eV/Å on DFT's own forces, and each saddle's DFT curvature along its path is negative or nearly zero, unless a doubt says otherwise. Forces had an SCF tolerance of 1e-6 eV an atom, which is looser than the default. Each energy had the default, and the program's search for lower electronic states.", "PBEsol": "Converged in the same way at its own lattice constant (-0.0%), with a cutoff of 420 eV. Its points began at r²SCAN+rVV10's, and it had no search of its own for other sites or paths.", "RPBE": "Converged in the same way at its own lattice constant (+1.7%), with a cutoff of 420 eV. Its points began at r²SCAN+rVV10's, and it had no search of its own for other sites or paths.", "search": "The learned potential PET-MAD-S v1.6.0, corrected to this case's 31 r²SCAN+rVV10 points, proposed the structures. From 6 unlike places it found 1 site and traced 2 paths between sites, and 2 exchanges with one surface atom, of which DFT followed the lowest if it came within about 0.6 eV of the hops. Every energy here is DFT's, but which sites a saddle joins, and the stability of each point in other directions, rest on that corrected potential.", "left_out": "The energies have no zero-point or thermal part, and no spin–orbit coupling. The cell is neutral, and the surface has no defects but those named."}, "known_errors": ["Against 87 measured barriers on flat faces, mostly of metals, r²SCAN+rVV10's median error is 26% (0.08 eV), more often too high than too low, which misses our mark of 20%. Between cases that share an adatom or a substrate and differ by over 0.1 eV, it has the right order in 169 of 186 pairs, with a mean error of 47% of the mean difference. The measurements have errors too, and those of different laboratories sometimes differ severalfold. On the 67 that all three have, the median errors are 25% in r²SCAN+rVV10, 26% in PBEsol and 19% in RPBE.", "Against 26 measured adsorption energies of metal atoms, nearly all on metals, r²SCAN+rVV10's median error is 26% (0.53 eV; always guessing the measured median gives 15%), and it binds too strongly in 21. That misses our mark of 10%.", "A harder search from other starts, begun on another potential, was made for 24 random cases of this sort. It changed none of 31 barriers by over 0.03 eV, and 2 more had a value in only one of the searches. Rearranged structures are only met by chance, and it met one over 0.1 eV below the usual search's lowest in 1 of those cases. In one its lowest site was 1.6 eV (20%) higher.", "In 15 random cases on flat metals, two more layers with a finer k-mesh and more vacuum changed barriers by a mean of 0.01 eV (2% of their mean size) and at most 0.03 eV, and adsorption energies by a mean of 0.04 eV (1% or less of their mean size) and at most 0.14 eV. In 1 case the larger cell gave no barrier. In one more the two cells' lowest sites were unlike structures, 2.8 eV apart.", "In 11 random cases on flat metals, a wider cell changed barriers by a mean of 0.01 eV (3% of their mean size) and at most 0.07 eV, and adsorption energies by a mean of 0.04 eV (1% of their mean size) and at most 0.11 eV. In one more the two cells' lowest sites were unlike structures, 1.1 eV apart."], "meanings": "An adsorption energy is from the clean slab and the free atom, and is negative where the atom binds. A barrier for hopping is the highest saddle on the lowest route that was found from the adatom's lowest site to a copy of it, less that site's energy. A structure counts as rearranged, and not as a site, if an atom of the slab has left its place, or if the adatom lies over 2 Å below where it would touch the slab from above (by covalent radii).", "energies_eV": {"barrier for hopping, in the easiest direction": {"r²SCAN+rVV10": 0.198, "PBEsol": 0.189, "RPBE": 0.199}, "adsorption energy": {"r²SCAN+rVV10": -4.187, "PBEsol": -5.109, "RPBE": -4.023}, "energy after an exchange, from the adatom's lowest site": {"r²SCAN+rVV10": -2.088}}, "not_found": ["r²SCAN+rVV10 has no barrier for exchange with a surface atom, as it didn't converge on a saddle at the top of the path."], "agreement_between_methods": ["The barrier for hopping spans 0.010 eV among these 3 methods, or 5% of their mean size.", "The adsorption energy spans 1.086 eV among these 3 methods, or 24% of their mean size.", "They agree on the sign of each energy that more than one of them gives."], "rates_per_second": {"about": "At 25, 100, 250 and 400 °C, for crossing one copy of that saddle from the site that its barrier counts from, by transition-state theory with no tunnelling or recrossing. Every method takes r²SCAN+rVV10's prefactors, which treat the adatom alone, on a held slab, as a quantum harmonic oscillator. The prefactors haven't been checked against measurements, and an error of 0.1 eV in a barrier changes a rate 49-fold at 25 °C and 5.6-fold at 400 °C.", "hopping, in the easiest direction": {"prefactor": "2.6e12, 2.6e12, 2.6e12, 2.6e12 (from vibrations of 2.4, 3.9 and 4.2 THz at the site, and 3.5 and 4.4 THz across the saddle)", "r²SCAN+rVV10": "1.2e9, 5.6e9, 3.2e10, 8.6e10", "PBEsol": "1.7e9, 7.4e9, 4.0e10, 1.0e11", "RPBE": "1.1e9, 5.4e9, 3.2e10, 8.5e10", "fastest_over_slowest": "1.5, 1.4, 1.2, 1.2"}}, "routes_in_r²SCAN+rVV10": {"barrier for hopping, in the easiest direction": "Routes of this height span the whole plane. On the corrected potential one of them has 2 moves, of 1.7 and 1.5 Å, and advances by (1.6, -2.8) Å."}, "sites_and_saddles_in_r²SCAN+rVV10": {"lowest site": {"place": "a bridge", "nearest_neighbours_A": "1 Mg at 2.42, 1 Mg at 2.43, 1 Mg at 2.67, 1 Mg at 2.70", "height_over_the_clean_slab's_outermost_atom_A": 1.41, "most_displaced_atom_of_the_slab": "Mg, by 0.44 Å", "adatom's_Hirshfeld_moment_muB": 0.0, "change_in_the_work_function_eV": 0.05, "atoms_around_the_adatom_A": "Rh 0.00 0.00 0.00; Mg -1.82 -0.04 -1.60; Mg 1.82 -0.04 -1.60; Mg 0.00 2.41 -1.15; Mg 0.00 -2.43 -1.18; Mg 0.00 0.83 -4.07"}, "saddle of the hop": {"energy_over_the_lowest_site_eV": 0.198, "place": "0.5 Å from an fcc hollow (above no atom of the second layer)", "nearest_neighbours_A": "1 Mg at 2.38, 2 Mg at 2.51", "height_over_the_clean_slab's_outermost_atom_A": 1.4, "most_displaced_atom_of_the_slab": "Mg, by 0.46 Å", "adatom's_Hirshfeld_moment_muB": 0.0, "change_in_the_work_function_eV": 0.06, "adatom's_rough_share_of_the_motion_along_the_path": 0.54, "atoms_around_the_adatom_A": "Rh 0.00 0.00 0.00; Mg -1.35 0.78 -1.80; Mg 2.01 0.60 -1.38; Mg 0.48 -2.04 -1.38; Mg -2.59 -1.95 -1.18; Mg 0.40 3.22 -1.17"}, "end of the exchange": {"energy_over_the_lowest_site_eV": -2.088, "nearest_neighbours_A": "1 Mg at 2.40, 2 Mg at 2.71, 1 Mg at 2.72", "height_over_the_clean_slab's_outermost_atom_A": -0.6, "most_displaced_atom_of_the_slab": "Mg, by 1.79 Å, with its neighbours 1 Rh at 2.40 Å", "place": "in the place of the atom that it pushed out", "adatom's_Hirshfeld_moment_muB": 0.0, "change_in_the_work_function_eV": -0.32, "atoms_around_the_adatom_A": "Rh 0.00 0.00 0.00; Mg -0.02 0.05 2.40; Mg -0.01 -1.78 -2.04; Mg 1.54 0.91 -2.04; Mg -1.55 0.91 -2.04; Mg 1.48 -2.56 0.54; Mg -1.50 -2.56 0.54; Mg 2.97 0.01 0.54; Mg 1.48 2.60 0.54; Mg -2.99 0.01 0.54; Mg -1.49 2.60 0.54"}}, "clean_surface": {"work_function_eV": {"r²SCAN+rVV10": 3.96, "PBEsol": 3.86, "RPBE": 3.73}}, "free_atom": {"moment_muB": {"r²SCAN+rVV10": 3.0, "PBEsol": 3.0, "RPBE": 3.0}}, "run_times": ["r²SCAN+rVV10 relaxation of a bulk metal in the DFT code (2 atoms): 15 s on 8 vCPUs (AMD EPYC).", "r²SCAN+rVV10 relaxation of a clean slab (64 atoms): 142 s on 16 vCPUs (AMD EPYC).", "search for sites and paths on the learned potential PET-MAD-S v1.6.0 (65 atoms): 76 s on 8 vCPUs (Intel Xeon).", "r²SCAN+rVV10 single points that steer the search in the DFT code, 4 runs (65 atoms): 11 to 22 s each on one H100.", "search for sites and paths on the learned potential PET-MAD-S v1.6.0, corrected to the DFT points so far, 4 runs (65 atoms): 110 to 188 s each on 8 vCPUs (AMD EPYC, Intel Xeon).", "r²SCAN+rVV10 points that settle a minimum, and its search for lower states, in the DFT code, 2 runs (65 atoms): 29 to 32 s each on one H100.", "r²SCAN+rVV10 points that settle a saddle, and its search for lower states, in the DFT code, 4 runs (65 atoms): 33 to 68 s each on one H100.", "r²SCAN+rVV10 single point of a clean slab, with the search for lower states, in the DFT code (64 atoms): 157 s on 16 vCPUs (AMD EPYC).", "r²SCAN+rVV10 states of a free atom in the DFT code (1 atoms): 35 s on 8 vCPUs (AMD EPYC).", "r²SCAN+rVV10 single points for the adatom's vibrations in the DFT code, 2 runs (65 atoms): 18 to 19 s each on one H100.", "PBEsol relaxation of a bulk metal in the DFT code (2 atoms): 7 s on 8 vCPUs (AMD EPYC).", "PBEsol relaxation of a clean slab, 2 runs (64 atoms): 26 to 138 s each on 16 vCPUs (AMD EPYC, Intel Xeon).", "PBEsol single point of a clean slab, with the search for lower states, in the DFT code (64 atoms): 162 s on 16 vCPUs (Intel Xeon).", "PBEsol states of a free atom in the DFT code (1 atoms): 15 s on 8 vCPUs (AMD EPYC).", "PBEsol points that settle a minimum, and its search for lower states, in the DFT code (65 atoms): 28 s on one H100.", "PBEsol points that settle a saddle, and its search for lower states, in the DFT code, 2 runs (65 atoms): 28 to 53 s each on one H100.", "RPBE relaxation of a bulk metal in the DFT code (2 atoms): 7 s on 8 vCPUs (AMD EPYC).", "RPBE relaxation of a clean slab, 2 runs (64 atoms): 17 to 274 s each on 16 vCPUs (AMD EPYC, Intel Xeon).", "RPBE single point of a clean slab, with the search for lower states, in the DFT code (64 atoms): 136 s on 16 vCPUs (AMD EPYC).", "RPBE states of a free atom in the DFT code (1 atoms): 13 s on 8 vCPUs (AMD EPYC).", "RPBE points that settle a minimum, and its search for lower states, in the DFT code (65 atoms): 26 s on one H100.", "RPBE points that settle a saddle, and its search for lower states, in the DFT code, 2 runs (65 atoms): 29 to 35 s each on one H100."]}